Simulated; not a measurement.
{"formula": "Co", "space_group": "Fm-3m", "property": "plasma frequency and Fermi velocity", "method": {"name": "r²SCAN", "program": "The DFT code and BoltzTraP2 26.3.1", "known_error": "In our tests on 28 metals, its plasma frequencies missed the measured ones by 13% in the median and were mostly too high, most of all in the magnets Fe and FeSn, at 1.7 and 2.6 times the measured."}, "notes": ["BoltzTraP2 interpolated the bands from 511 irreducible k-points. The sums over the Fermi surface are at 300 K, without spin–orbit coupling. The plasma frequency is Drude's, unscreened. All electrons are taken to have one mean free path λ, which isn't calculated. Correlations that make electrons heavier are left out.", "These are the figures of the magnetic order that is given, and can change much with that order.", "The remaining notes are on the crystal's structure and ground state.", "A real form can lie above another if it is made at high pressure or temperature. DFT can also misrank two forms, as r²SCAN puts rutile above anatase, and hcp Co above bcc.", "r²SCAN can give a metal moments that are too large, or that the real one lacks, and can choose the wrong order."], "structure": {"cell": {"a": 3.513}, "sites": [["Co", "4a", 0, 0, 0]], "relaxed_in": "r²SCAN", "starting_structure": "a measured one from the Crystallography Open Database"}, "values": {"plasma_frequency_eV": 8.0, "rms_fermi_velocity_1e5_m_per_s": 6.55, "resistivity_times_mean_free_path_1e-16_ohm_m2": 5.84, "spin_polarisation_of_current_percent": 36}, "measured": ["Measured on Co (P63/mmc): plasma energy 3.97 eV (Drude fit by eye to infrared optical constants).", "Measured on Co (P63/mmc): product of resistivity and mean free path 12.2 10⁻¹⁶ Ω m² (film, by Fuchs' model, Fuchs-Sondheimer fit of resistivity against thickness)."], "ground_state": {"method": "r²SCAN", "program": "dft", "energy_above_hull_meV_per_atom": 6, "magnetic_order": "ferromagnetic"}, "notes_on_the_results": {"notes": ["The mean plasma frequency is 6.60 eV for the majority spin and 4.51 eV for the minority spin, which add in squares. In these sums the two spins have 0.13 and 0.49 states per eV and atom, with root-mean-square velocities of 11.9 and 4.15 × 10⁵ m/s. With one relaxation time, the current's spin polarisation is 36%, in favour of the majority spin.", "The remaining notes are on the crystal's structure and ground state.", "The crystal lies 6 meV per atom above another structure of this formula, one from the Materials Project in space group Im-3m."]}, "run_times": {"this_property": ["r²SCAN single point with band energies, 3 runs (1 atom, 27×27×27 k-mesh, spin-polarised): from 8 s (bands at 220 k-points) to 9 s (bands at 511 k-points) on 4 vCPUs (AMD EPYC), summing to 25 s.", "BoltzTraP2, band interpolation and Boltzmann transport, 2 runs (1 atom, 4 bands): 10 s (220 irreducible k-points) and 11 s (511 irreducible k-points) on 4 vCPUs (Intel Xeon).", "Together these used 3.1 vCPU-minutes."]}}